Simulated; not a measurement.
{"formula": "GdAg2", "space_group": "I4/mmm", "property": "relaxed structure and ground state", "method": {"name": "optB86b-vdW", "program": "VASP 6.6.1", "in_general": "The crystal is relaxed with density functional theory in VASP, a plane-wave PAW code, using optB86b-vdW, a nonlocal van der Waals functional, with spin. DFT starts from a learned potential's guess (PET-MAD or PET-OMat) where that lies near the starting structure, and from the starting structure too where the guess goes far. A few collinear magnetic orders are tried wherever a moment survives, and the relaxation keeps the starting symmetry unless such an order lowers it. All this is at 0 K, for perfectly ordered crystals, without zero-point energy, spin–orbit coupling or a Hubbard U. VASP gives the energies, forces and stresses, and our own optimiser moves the atoms and the cell, with the stress corrected for the finite cutoff."}, "structure": {"cell": {"a": 3.731, "c": 9.294}, "sites": [["Gd", "2a", 0, 0, 0], ["Ag", "4e", 0, 0, 0.3282]], "relaxed_in": "optB86b-vdW", "starting_structure": "a measured one from the Crystallography Open Database", "before_relaxation": {"space_group": "I4/mmm", "cell": {"a": 3.743, "c": 9.352}, "sites": [["Gd", "2a", 0, 0, 0], ["Ag", "4e", 0, 0, 0.327]]}}, "values": {"volume_Å3_per_atom": 21.56, "density_g_per_cm3": 9.58, "formation_energy_eV_per_atom": -0.306, "band_gap_eV": 0.0, "magnetic_order": "antiferromagnetic", "net_spin_moment_μB_per_formula_unit": 0.0, "largest_atomic_spin_moment_μB": 6.99}, "measured": ["Measured at an unlisted temperature: a = 3.743 Å and c = 9.352 Å (Gignoux et al., Journal of Magnetism and Magnetic Materials, 1991; COD 1509804). The relaxed volume is 1.3% smaller. In the measured cell, the relaxed fractional coordinates put every atom within 0.02 Å of its measured place."], "notes_on_the_results": {"notes": ["Relaxed GdAg₂: space group I4/mmm, 3 atoms in the primitive cell, 21.56 Å³ per atom, 9.58 g/cm³", "Neighbours: Gd has 10 Ag (2 at 3.05 and 8 at 3.08 Å) and 4 Gd at 3.73 Å. Ag has 5 Ag (4 at 3.01 and 1 at 3.19 Å) and 5 Gd (1 at 3.05 and 4 at 3.08 Å).", "Formation energy: −0.306 eV per atom, from hcp Gd (space group P6_3/mmc, antiferromagnetic in optB86b-vdW, unlike the real metal) and fcc Ag (space group Fm-3m).", "Magnetism: antiferromagnetic, with no net moment. Spins are opposed in all of the Gd–Gd pairs at 3.73 Å and in none at 5.28 Å. The spins form alternating (110) layers, 2.6 Å apart. The moments within atomic spheres, whose radii are about 0.4 of each atom's shortest bond and so grow with it, are Gd ±6.99 μB.", "This is the lowest state found from four collinear starts. On the structure relaxed from parallel spins, rougher runs with fewer k-points give the states these energies in meV per Gd, by the share of Gd–Gd pairs that are opposed: this order (all at 3.73 Å and half at 5.34 Å), −6.9; half at 3.73 Å and half at 5.34 Å, −5.5; none at 3.73 Å and all at 5.34 Å, −0.4; parallel, 0. With each relaxed and with the full k-points, this state lies 7.8 meV per Gd below parallel spins.", "Band gap (optB86b-vdW): none, so it is a metal. The density of states at the Fermi level, averaged over about 0.1 eV, is 0.53 per eV per atom."]}, "run_times": {"this_calculation": ["VASP, optB86b-vdW single point, 8 runs (spin-polarised): from 30 s (3 atoms, 75 k-points, light settings) to 7.5 min (6 atoms, 800 k-points) on 16 vCPUs, summing to 15 min.", "The learned potential PET-OMat, finite-difference Hessian to precondition DFT's relaxation, 3 runs: from 7 s (3 atoms) to 8 s (6 atoms) on 4 vCPUs (Intel Xeon), summing to 23 s.", "VASP, optB86b-vdW relaxation, 3 runs (spin-polarised): from 2.9 min (3 atoms, 288 k-points, 3 steps) to 17 min (6 atoms, 800 k-points, 4 steps) on 16 vCPUs (AMD EPYC), summing to 28 min.", "VASP, optB86b-vdW single point with band energies (6 atoms, 800 k-points, bands at 166 k-points, spin-polarised): 10 min on 16 vCPUs (AMD EPYC).", "Together these used 14 vCPU-hours."]}}